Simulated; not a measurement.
{"reaction": "CoCl2(CO) → CoCl2 + CO", "what": "Loss of CO from carbonyldichlorocobalt as a neutral molecule, in the gas", "ligands": {"CO": "carbonyl"}, "about": "Each species is calculated as one uncharged molecule in vacuum, in its lowest form found, whatever its form in a real solid, liquid or vapour. Molecules are chosen to fill series, and some have never been made.", "series": ["Loss of CO from MCl2(CO) as a neutral molecule, in the gas", "Loss of L from CoCl2L as a neutral molecule, in the gas"], "method": {"program": "The DFT code, in Gaussian basis sets, with all electrons and scalar relativity (X2C).", "structures": "Shapes, conformers and spins were searched with the learned potential OrbMol-v2. The lowest few of each spin were then relaxed in PBE0-D3(BJ), which also gave the harmonic vibrations. That used x2c-TZVPPall on C and H, and the energies' basis on other atoms.", "energies": "Single points on those structures, each with a search for lower electronic states, in x2c-TZVPPall (quadruple zeta from K on) with added diffuse functions, and with no counterpoise correction. Open shells are unrestricted, and so is a singlet where that lowers it. Each species has the spin that is lowest in ωB97M-V, which is the main method. ωB97M(2) is a double hybrid. Its second-order term can fail badly for a partly filled d shell, above all in the first row.", "CCSD(T)": "On restricted Hartree–Fock orbitals, in x2c-TZVPPall, plus MP2's change on going to x2c-QZVPPall with added diffuse functions. Hf to Hg instead have cc-pwCVTZ-PP and cc-pwCVQZ-PP, with core potentials. The valence is correlated, with any shells just under it, and the rest is frozen. It isn't extrapolated to a complete basis. Where CCSD(T)'s reference wasn't Hartree–Fock's lowest determinant, both runs of MP2 kept that reference, by maximum overlap. ", "thermal_terms": "An ideal gas at 1 bar, of rigid rotors with PBE0-D3(BJ)'s unscaled harmonic vibrations. The entropy of modes under about 100 cm⁻¹ is damped by Grimme's formula. Only one conformer counts, so entropies and free energies of floppy molecules are rough. All the methods share these terms, and the spin–orbit shift.", "charges_and_bond_orders": "Intrinsic charges and spin populations come from the DFT code's own form of intrinsic atomic orbitals, and bond orders are Wiberg–Mayer indices in similar orbitals.", "spin_orbit_coupling": "Only degenerate radicals' first-order lowering is counted, from their PBE0 orbitals, or for a free atom from the DFT code's built-in PBE atom."}, "check_against_measurements": "On 25 measured binding enthalpies of neutral ligands (mostly CO on transition metals, and amines and ethers on group 13), ωB97M-V is off by a mean of 13 kJ/mol (12%), and misses the marks that were set beforehand. Its changes between like molecules are 52% off, and 23 of the 27 clear ones have the right sign. The other methods' mean errors are PBE0-D3(BJ) 14% (a miss), r²SCAN-D4 17% (a miss), ωB97M(2) 27% (a miss), CCSD(T) 9.9% on 18. CCSD(T)'s leaves out 2 cases with a free Cu atom or opposed spins, withheld by a rule made after this check showed that such values can be far off.", "check_of_the_search": "Of 139 random reactions that were searched again, with 2.5 times the effort and other random starts, 0 of 263 species and 2 of 32 saddles came out over 4 kJ/mol lower. The largest fall in a barrier was 41 kJ/mol (13%). The reaction enthalpies moved by a mean of 0.1 kJ/mol (0.04%). That leaves out 1 whose repeat hadn't ended.", "doubts": ["Some of these results are doubtful; see the notes after them."], "products_less_reactants": {"enthalpy_at_298_K_kJ_per_mol": {"ωB97M-V": 29.6, "PBE0-D3(BJ)": 45.2, "r²SCAN-D4": 60.4, "ωB97M(2)": 40.5, "CCSD(T)": 36.0}, "agreement": "The 5 values agree on its sign. They span 31 kJ/mol, or 104% of ωB97M-V's.", "its_parts_kJ_per_mol": {"ωB97M-V electronic energy": 38.4, "spin–orbit shift": -6.2, "PBE0-D3(BJ) zero-point energy": -4.9, "heating to 298 K": 2.3}, "PBE0-D3(BJ)_entropy_at_298_K_J_per_mol_K": 113, "ωB97M-V_Gibbs_energy_at_1_bar_kJ_per_mol": {"298 K": -4, "500 K": -28, "700 K": -52}, "D3(BJ)_dispersion's_part_of_PBE0's_value_kJ_per_mol": 5.0}, "the_broken_bond_in_PBE0-D3(BJ)": {"ligand": "CO", "distances_Å": {"Co–C": 2.037}, "bond_order": 0.38, "relaxed_force_constant_N_per_m": 78, "ligand's_intrinsic_charge_e": 0.04, "ligand's_Bader_charge_e": 0.04, "electronic_energy_to_part_the_unrelaxed_fragments_kJ_per_mol": 67, "their_relaxation_afterwards_kJ_per_mol": {"the rest": -13, "the ligand": 0}}, "ceilings_on_the_rate": {"method": "A rough ceiling, as no path was searched: the equilibrium constant, times the rate at which the two products would rejoin if every collision of hard spheres 5 Å across did so, and at most kT/h. A barrier to rejoining, a change of spin or the need to line up makes the real rate lower, perhaps by powers of ten. It's the forward rate alone, in the high-pressure limit, so a small molecule at a reactor's pressure can be far slower, and a surface far faster. The rates aren't checked against measurements, and an error of 10 kJ/mol changes one 8-fold at 300 °C. The methods share their entropies, whose error can be tenfold too, and isn't in the spread.", "200 °C": {"log10_of_the_rate_per_s": {"ωB97M-V": 12.6, "PBE0-D3(BJ)": 10.9, "r²SCAN-D4": 9.2, "ωB97M(2)": 11.4, "CCSD(T)": 11.9}, "spread_across_methods_in_powers_of_ten": 3.4, "in_ωB97M-V": {"set_by": "the products' parting", "ΔH_kJ_per_mol": 30, "log10_of_the_prefactor_of_exp(−ΔH/RT)_per_s": 15.9}}, "300 °C": {"log10_of_the_rate_per_s": {"ωB97M-V": 13.1, "PBE0-D3(BJ)": 11.8, "r²SCAN-D4": 10.4, "ωB97M(2)": 12.2, "CCSD(T)": 12.6}, "spread_across_methods_in_powers_of_ten": 2.7, "at the cap that kT/h sets": ["ωB97M-V"]}, "400 °C": {"log10_of_the_rate_per_s": {"ωB97M-V": 13.1, "PBE0-D3(BJ)": 12.4, "r²SCAN-D4": 11.2, "ωB97M(2)": 12.8, "CCSD(T)": 13.1}, "spread_across_methods_in_powers_of_ten": 1.9, "at the cap that kT/h sets": ["ωB97M-V"]}}, "species": [{"species": "CoCl2(CO)", "name": "carbonyldichlorocobalt", "formula": "CCl2CoO", "spin": "quartet", "⟨S²⟩_in_ωB97M-V": 3.763, "spins_tried": ["doublet", "quartet"], "electronic_energies_of_other_low_spins_over_this_one_kJ_per_mol": {"broken-symmetry doublet (a mixture of spins, with ⟨S²⟩ = 0.98 in ωB97M-V)": {"ωB97M-V": 52.8, "PBE0-D3(BJ)": 42.5, "r²SCAN-D4": -2.8, "ωB97M(2)": -4.5}}, "starts_relaxed": {"by the learned potential": 66, "by DFT, until clearly higher": 10}, "in_PBE0-D3(BJ)": {"bonds_to_the_centre": [{"ligand": "Cl", "count": 2, "distances_Å": {"Co–Cl": 2.128}, "bond_order": 0.59, "relaxed_force_constant_N_per_m": 220, "ligand's_intrinsic_charge_e": -0.61}, {"ligand": "CO", "count": 1, "distances_Å": {"Co–C": 2.037}, "bond_order": 0.38, "relaxed_force_constant_N_per_m": 78, "ligand's_intrinsic_charge_e": 0.04}], "angles_degrees": {"C–Co–Cl": [104, 105], "Cl–Co–Cl": [151]}, "centre's_charge_e": {"intrinsic": 1.18, "Bader": 1.17}, "centre's_intrinsic_spin_population": 2.66, "dipole_moment_D": 3.15, "highest_filled_level_eV": -8.2, "orbital_gap_eV": 4.29, "zero_point_energy_kJ_per_mol": 24.5, "entropy_at_298_K_J_per_mol_K": 371, "strongest_harmonic_infrared_bands_[cm⁻¹,km/mol]": [[261, 4], [319, 1], [351, 6], [466, 121], [2276, 274]], "atoms_Å": "Co 0.000 0.000 0.000; Cl -0.083 0.839 -1.954; Cl -0.918 -0.541 1.839; C 1.948 -0.563 0.194; O 3.020 -0.866 0.284"}}, {"species": "CoCl2", "name": "cobalt dichloride", "formula": "Cl2Co", "spin": "quartet", "⟨S²⟩_in_ωB97M-V": 3.762, "spins_tried": ["doublet", "quartet"], "starts_relaxed": {"by the learned potential": 14, "by DFT, until clearly higher": 7}, "in_PBE0-D3(BJ)": {"bonds_to_the_centre": [{"ligand": "Cl", "count": 2, "distances_Å": {"Co–Cl": 2.078}, "bond_order": 0.7, "relaxed_force_constant_N_per_m": 259, "ligand's_intrinsic_charge_e": -0.57}], "angles_degrees": {"Cl–Co–Cl": [180]}, "centre's_charge_e": {"intrinsic": 1.14, "Bader": 1.13}, "centre's_intrinsic_spin_population": 2.72, "dipole_moment_D": 0.0, "highest_filled_level_eV": -8.91, "orbital_gap_eV": 5.1, "zero_point_energy_kJ_per_mol": 6.2, "entropy_at_298_K_J_per_mol_K": 286, "strongest_harmonic_infrared_bands_[cm⁻¹,km/mol]": [[517, 136]], "atoms_Å": "Co 0.000 0.000 0.000; Cl 1.914 -0.269 0.765; Cl -1.914 0.269 -0.765"}}, {"species": "CO", "name": "carbon monoxide", "formula": "CO", "smiles": "[C-]#[O+]", "spin": "singlet"}], "notes_on_the_results": {"doubts": ["The methods disagree on the spin of CoCl2(CO): the broken-symmetry doublet (a mixture of spins, with ⟨S²⟩ = 0.98 in ωB97M-V) is lower in r²SCAN-D4 and ωB97M(2). Every value is for the quartet.", "The DFT code warned of CoCl2(CO) in CCSD(T) (reference not lowest), so that method's value is less sure."]}, "run_times": ["search over shapes, conformers and spins, with the learned potential OrbMol-v2, 3 runs (2 to 5 atoms): 10 to 42 s each on 4 vCPUs (AMD EPYC, Intel Xeon).", "PBE0-D3(BJ) relaxations and vibrations, in the DFT code, 3 runs (2 to 5 atoms): 6 to 2,522 s each on 4 vCPUs (AMD EPYC).", "single points in four functionals, with PBE0's charges and bond orders, in the DFT code, 4 runs (2 to 5 atoms): 9 to 194 s each on 4 vCPUs (AMD EPYC).", "CCSD(T) in a triple-zeta basis, and MP2 in a quadruple-zeta one, in the DFT code, 2 runs (5 atoms): 575 to 979 s each on 8 vCPUs (AMD EPYC).", "CCSD(T) in a triple-zeta basis, and MP2 in a quadruple-zeta one, in the DFT code, 2 runs (2 to 3 atoms): 3 to 91 s each on 4 vCPUs (AMD EPYC).", "PBE0-D3(BJ) single points of the two unrelaxed fragments, in the DFT code (3 atoms): 24 s on 4 vCPUs (AMD EPYC)."]}